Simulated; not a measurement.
{"formula": "LiBaPuS3", "space_group": "Cmcm", "property": "orbital make-up of the electronic states", "method": {"name": "r²SCAN, with Löwdin's projections of the states", "program": "our DFT code", "known_error": "In our tests on 61 crystals, our DFT code and VASP agreed within 0.05 eV on a centre and 1 point on a share nine times in ten, but another choice of orbitals often changes a share by 10 to 60% of itself, and typically moves a centre by 0.1 eV, or by 0.3 for an early metal's d and 0.7 for a metal's p."}, "notes": ["Our DFT code projects the states on free atoms' orbitals, made orthogonal by Löwdin's method, and our own script averages over energy, so counts and shares are approximate.", "A shell's centre is the mean energy of the middle 80% of its filled states, over all its element's atoms, and its marks are the means around their 10% and 90% points. Its count includes its share of the bonds, so a formally empty shell has one too.", "Energies are from the valence-band top, and states are counted down to −12 eV, or −17 for Ba 5p, Pu 6d and S 3p. A shell may have gaps between its marks, so its centre is a mean and needn't be a level. Weight in a distant band can pull a mark far out, and the centre too.", "In reality the 5f states of Pu are much changed by spin–orbit coupling and by correlation, which are left out, so their figures are only a rough guide.", "The shares of the highest filled and the lowest empty state are means over any states that are degenerate with them. Those within 0.3 eV can differ, since a flatter band nearby can outweigh that state.", "The rest of the states lies in shells that aren't named, such as most elements' outer s, or in no orbital, as between the atoms. Most metals' empty p shells aren't projected on, so their neighbours' counts and shares take in part of that weight.", "The empty d shell of Ba is projected on for the shares, and not for the counts.", "The d shells of Ba and Pu are wide enough to take in part of the neighbours' states, so their weight in the filled states can be too high.", "These states are calculated without spin–orbit coupling, which would split Ba 5p.", "The remaining notes are on the crystal's structure and ground state.", "A partly filled 5f shell has several states in r²SCAN, and a calculation can end in one that is up to 0.1 eV per atom above the lowest, with another gap and another ranking of the magnetic orders.", "r²SCAN puts the filled 5f levels of plutonium too high and the empty ones too low, so the real gap may be much wider than r²SCAN's.", "The ground state's two gaps alone don't show whether spin–orbit coupling has inverted the bands.", "With spin–orbit coupling a gap in r²SCAN is usually too narrow, unless the bands are inverted, so it needn't be nearer the real one than the gap without.", "r²SCAN can choose the wrong magnetic order, or give one to a crystal that really has none."], "caution": "The crystal's structure or ground state is in some doubt; see the notes after the results.", "values": {"filled_shells": {"Ba 5p": {"electrons_per_atom": 6.0, "centre_eV": -13.48, "lower_mark_eV": -14.0, "upper_mark_eV": -12.3}, "Pu 6d": {"electrons_per_atom": 2.1, "centre_eV": null, "lower_mark_eV": null, "upper_mark_eV": -2.5}, "Pu 5f": {"electrons_per_atom": 5.3, "centre_eV": -0.73, "lower_mark_eV": -2.3, "upper_mark_eV": -0.2}, "S 3p": {"electrons_per_atom": 5.0, "centre_eV": -2.89, "lower_mark_eV": -4.0, "upper_mark_eV": -2.0}}, "shares_within_0.3_eV_of_the_valence_band_top_percent": {"Pu 5f": 92, "S 3p": 6, "Pu 6d": 1, "Ba 5d": 1, "the rest": 1}, "shares_within_0.3_eV_of_the_conduction_band_bottom_percent": {"Pu 5f": 88, "S 3p": 4, "Ba 5d": 3, "Pu 6d": 2, "the rest": 2}, "shares_of_the_highest_filled_state_percent": {"Pu 5f": 62, "S 3p": 35, "Ba 5d": 1, "the rest": 2}, "shares_of_the_lowest_empty_state_percent": {"Pu 5f": 97, "Ba 5d": 2, "S 3p": 1, "the rest": 1}}, "structure": {"cell": {"a": 4.186, "b": 13.483, "c": 10.507}, "sites": [["Li", "4c", 0, 0.4726, 0.25], ["Ba", "4c", 0, 0.7458, 0.25], ["Pu", "4a", 0, 0, 0], ["S", "4c", 0, 0.068, 0.25], ["S", "8f", 0, 0.3692, 0.0652]], "relaxed_in": "r²SCAN", "starting_structure": "a calculated one from the Open Quantum Materials Database"}, "ground_state": {"method": "r²SCAN", "program": "our DFT code", "energy_above_hull_meV_per_atom": 0, "magnetic_order": "antiferromagnetic", "kind_of_order_is_decided_in_this_method": false}, "notes_on_the_results": {"notes": ["Part of Pu 6d lies far down, among the s bands, which pull its lower mark down to −12.8 eV, and can pull its centre too, which comes out at −5.15 eV, so neither is given as a value.", "The highest energy at which Ba 5p holds most of the states is −13.23 eV, with no empty range between that and the next filled states.", "The remaining notes are on the crystal's structure and ground state.", "The ground state's moments on plutonium are the spins alone, without the orbital moments that spin–orbit coupling brings. The real moments on plutonium, and their order, may be quite different, or they may vanish."]}, "run_times": {"this_property": ["Our DFT code, r²SCAN single point with density of states, 2 runs (24 atoms, 192 k-points, 588-point k-mesh for the density of states, spin-polarised): 11 to 20 min each on 16 vCPUs (Intel Xeon).", "Of these, the runs added for the analysis of the shells (methods run: r²SCAN) used 5.3 vCPU-hours.", "Of these, the runs added for the analysis of the band edges (methods run: r²SCAN) used 2.9 vCPU-hours.", "A calculation may also rest on runs that weren't added for it."]}}